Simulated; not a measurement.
{"formula": "CaNi4Bi12", "space_group": "Im-3", "property": "relaxed structure and formation energy", "method": {"name": "r²SCAN+rVV10", "program": "dft"}, "notes": ["A learned potential took the relaxation's first steps, and DFT finished it. No distortion of lower symmetry was looked for, except any that an order of spins or orbitals brings, so the crystal may be unstable against one.", "The values with spin–orbit coupling rest on a further run, with no atom moved. All the others leave it out. In our tests on four compounds of Pb, formation energies lay 0.12 eV per atom below measured enthalpies on average without the coupling, and 0.03 below with it.", "The hull is built from a list of measured and predicted phases of these elements, in the same method. Most of those were relaxed by a learned potential and then loosely by DFT, which in a few left the potential's cell as it was.", "In our tests the cohesive energies of 22 transition metals missed by 0.4 eV per atom on average, and a compound carries its elements' errors in proportion.", "Without spin–orbit coupling, which lowers free atoms of Tl, Pb, Bi and Po, the cohesive energy is too high.", "The states at the Fermi level are averaged over about 0.1 eV.", "The formation energy is relative to fcc Ca, ferromagnetic fcc Ni and rhombohedral Bi.", "Our list of phases has no other structure of this formula, so none was compared."], "values": {"formation_energy_eV_per_atom": -0.098, "energy_above_hull_meV_per_atom": 17, "cohesive_energy_eV_per_atom": 3.18, "band_gap_eV": 0.0, "states_at_fermi_level_per_eV_per_atom": 0.51, "unenhanced_sommerfeld_coefficient_mJ_per_K2_per_mol_of_atoms": 1.21, "density_g_per_cm3": 10.42, "volume_Å3_per_atom": 26.08, "magnetic_order": "none", "formation_energy_with_spin_orbit_eV_per_atom": -0.056, "band_gap_with_spin_orbit_eV": 0.0, "states_at_fermi_level_with_spin_orbit_per_eV_per_atom": 0.56, "dimensions_of_bonding": 3, "is_polar": false, "nearest_neighbours_Å": {"Ni–Bi": 2.66, "Ca–Bi": 3.54}, "neighbours": {"Ca": "12 Bi at 3.54 Å [icosahedron]", "Ni": "6 Bi at 2.66 Å [octahedron, angles 86 to 94°]", "Bi": "2 Ni at 2.66 Å (129° apart), 2 Bi at 3.14 and 3.25 Å and 1 Ca at 3.54 Å"}, "lowest_mixture_of_other_formulas": [{"formula": "NiBi2", "space_group": "Pnnm", "share_of_atoms": 0.706, "formation_energy_eV_per_atom": -0.003, "structure_is_by_analogy": true}, {"formula": "CaBi2", "space_group": "Cmcm", "share_of_atoms": 0.176, "formation_energy_eV_per_atom": -0.641, "structure_is_from": "the Materials Project"}, {"formula": "Bi", "share_of_atoms": 0.118}], "energy_above_that_mixture_meV_per_atom": 17}, "structure": {"cell": {"a": 9.607}, "sites": [["Ca", "2a", 0, 0, 0], ["Ni", "8c", 0.25, 0.25, 0.25], ["Bi", "24g", 0, 0.1634, 0.3306]], "relaxed_in": "r²SCAN+rVV10", "before_relaxation": {"source": "a calculated one from the Alexandria database", "space_group": "Im-3", "cell": {"a": 9.737}, "sites": [["Ca", "2a", 0, 0, 0], ["Ni", "8c", 0.25, 0.25, 0.25], ["Bi", "24g", 0, 0.1643, 0.3298]]}}, "notes_on_the_results": {"notes": ["The relaxed crystal is itself among the listed phases, one from Alexandria.", "No lower state came from starting with parallel or opposed spins. The first, coarse run had moments, which died in the relaxation."], "on_the_method": {"known_error": "On compounds with a large volume per atom in our tests, it missed measured formation enthalpies by 0.06 eV per atom and volumes by 1.7% on average. Its competing phases and elements may have used any of our builds. Put on one zero, their energies agreed within 0.13 meV per atom in nine of ten, but about one magnetic run in fifty ended in another state."}}, "run_times": {"relaxation_and_ground_state": ["The learned potential PET-OMat, first guess at the structure, which DFT may not use (17 atoms): 8 s on 4 vCPUs (AMD EPYC).", "r²SCAN+rVV10 single point, 3 runs (17 atoms): from 13 s (108 k-points, light settings) to 15 s (5×5×5 k-mesh, light settings) on 4 vCPUs (AMD EPYC), summing to 42 s.", "r²SCAN+rVV10 single point, 7 runs: from 8 s (17 atoms, 5×5×5 k-mesh, spin-polarised, light settings) to 34 s (34 atoms, 54 k-points, spin-polarised, light settings) on 16 vCPUs (AMD EPYC), summing to 1.8 min.", "r²SCAN+rVV10 relaxation, 2 runs (17 atoms, 5×5×5 k-mesh, spin-polarised, 5 steps): 15 to 16 s each on 16 vCPUs (AMD EPYC).", "r²SCAN+rVV10 single point with band energies (17 atoms, 5×5×5 k-mesh, bands at 35 k-points): 16 s on 16 vCPUs (AMD EPYC).", "r²SCAN+rVV10 single point with density of states (17 atoms, 4×4×4 k-mesh, 8×8×8 k-mesh for the density of states): 14 s on 16 vCPUs (AMD EPYC).", "r²SCAN+rVV10+SOC single point with density of states (17 atoms, 4×4×4 k-mesh, 8×8×8 k-mesh for the density of states): 33 s on 16 vCPUs (AMD EPYC).", "Together these used 57 vCPU-minutes."]}}